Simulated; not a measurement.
{"material": "amorphous SiO₂/largely crystalline HfO₂ with an oxide layer of 75% Lu and 25% Zr", "family": "dipole layers between amorphous silica and largely crystalline hafnia", "design": {"dopant": "Lu", "codopant": "Zr", "share": 25}, "added_cations_1e14_per_cm2": {"Lu": 5.44, "Zr": 1.81}, "method": "Learned potentials made this structure. NEP89 quenched the two films, and PET-MAD relaxed them, and then, with every mass set to 25 u, melted the middle of the stack at 5000 K, held it at 3200 K for 4.5 ps, cooled it to 1400 K in 9 ps and then to 100 K, and relaxed it. r²SCAN at 500 eV (PAW, Γ point, dipole correction) then relaxed it for up to 12 steps, towards 0.12 eV/Å. Atoms tagged 0 stayed where the potentials put them, and those tagged 2 moved as one body. The undoped stacks' and crystalline oxides' values were calculated beforehand in the DFT code, with the same PAW files. A threshold shift is the vacuum step of a blank, which is the same stack with a layer of HfO₂, less this stack's.", "check_against_measurements": "This method missed its check: for six elements, differences between mean shifts were 0.32 V off, where 0.25 was allowed and predicting no change gives 0.44. That supports a large change's direction, and not its size. The other quantities are unchecked. No measured shift was compared for Lu. No measured shift was compared for Zr.", "limits": "There is no silicon channel, gate metal or fixed charge, and the layer was put at the interface by hand. The potentials have no explicit long-range electrostatics. PET-MAD's energies favour large dipoles more than r²SCAN's do, so it probably exaggerates differences between layers. The slab's free faces can set its gap. The melt's height is fixed by an assumed volume for each oxide, which the added thickness mostly repeats.", "note": "This is one small glass. Its step scatters from glass to glass by 0.6 to 1.2 V, depending on the layer, so only the mean of many is a prediction. A state's shares are as the DFT code divides it among the atoms, and another division would give other shares.", "zero_of_the_shifts": "The blank only adds HfO₂ to HfO₂, which should shift nothing, yet its vacuum step lies 0.26 ± 0.05 V from that of the stack with no layer, for an unknown cause. So the zero of these shifts is unsure by about that much, and those from the blank were mostly more negative than the measured ones. This layer's mean shift is negative from the blank and positive from the stack with no layer, so the calculation doesn't show which way it moves a threshold.", "threshold_shift_of_all_cells_V": {"mean": -0.255, "standard_error": 0.071, "cells": 127, "mean_from_the_stack_with_no_layer": 0.009}, "r2SCAN": {"vacuum_step_hafnia_less_silica_eV": -1.312, "slab_gap_eV": 3.926, "highest_filled_state_shares": {"O": 0.88, "Si": 0.0, "Hf": 0.05, "Lu": 0.07, "Zr": 0.0}, "lowest_empty_state_shares": {"O": 0.42, "Si": 0.0, "Hf": 0.58, "Lu": 0.01, "Zr": 0.0}, "threshold_shift_V": -0.687, "largest_force_left_eV_per_angstrom": 0.106, "dopants": {"Lu": {"effective_coordination_number": 5.18, "oxygen_bond_angstrom": 2.199, "share_of_its_oxygens_on_Si": 0.37, "share_of_its_oxygens_on_Hf": 0.7}, "Zr": {"effective_coordination_number": 5.08, "oxygen_bond_angstrom": 2.081, "share_of_its_oxygens_on_Si": 0.36, "share_of_its_oxygens_on_Hf": 0.64}}, "Si_O_Si_bridges": 42, "oxygens_on_one_Si": 12, "O_O_bonds": 0}, "HSE06_on_that_structure": {"vacuum_step_hafnia_less_silica_eV": -1.375, "slab_gap_eV": 4.979}, "structure_from_the_learned_potentials": {"cell_angstrom": [10.5, 10.5, 29.0], "elements": "O O O O Si O O Si O O O Si O O Si O O Si O O O O O O O O O O Si O Si O Si O O Si O Si O O O O Si O Si O O Si O O Si Si Si O O Si O O O O O Si Si O Si Si O Si Si Si O O O O O O O O O O O Hf Hf O Hf Hf O O O O O O O O O O O O O Hf O Hf O Hf O O O Hf O O O O Hf O O O O O Hf O Hf O Hf Hf Hf Hf Hf Hf Hf Hf O O O Hf Hf O O Hf O O O Hf O Hf O O O O Lu O Zr Zr O O Lu Lu O O O Lu O Lu O Lu O", "tags": "101111010100111100110011010010011000100010010101010101110000000101001001112111112221212111222121222222121211122211112212112111112122122222221112111111111111111111111", "positions_angstrom": [[1.336, 2.099, 9.794], [8.316, 8.392, 5.511], [5.819, 3.53, 11.429], [2.111, 0.916, 12.041], [1.92, 2.367, 11.278], [9.753, 5.242, 12.327], [6.318, 6.711, 5.333], [4.59, 3.595, 10.342], [1.421, 1.264, 5.587], [4.849, 2.397, 9.261], [6.534, 1.057, 6.012], [5.37, 5.598, 6.024], [2.573, 8.796, 11.599], [4.41, 4.964, 9.524], [9.528, 10.066, 13.546], [0.77, 3.186, 12.062], [9.181, 1.003, 5.653], [1.27, 0.757, 8.884], [1.725, 1.997, 17.125], [8.666, 2.74, 12.313], [0.269, 9.429, 5.788], [5.67, 9.144, 5.82], [6.428, 8.562, 12.104], [3.126, 7.204, 9.461], [2.613, 5.385, 7.628], [4.024, 8.678, 13.87], [7.86, 4.992, 8.189], [8.038, 2.604, 7.37], [4.656, 8.785, 15.344], [3.978, 0.631, 5.788], [2.709, 4.539, 6.244], [9.106, 6.282, 9.998], [2.5, 7.227, 11.007], [3.137, 3.019, 6.541], [5.168, 0.045, 8.085], [8.206, 8.943, 8.412], [0.966, 10.082, 9.98], [0.126, 0.5, 6.17], [1.202, 4.577, 5.651], [2.591, 0.856, 7.957], [3.272, 3.216, 11.238], [9.595, 8.329, 7.833], [6.825, 8.054, 6.094], [3.285, 6.312, 12.016], [2.78, 1.459, 6.456], [3.89, 0.051, 10.338], [8.992, 4.563, 5.849], [9.858, 6.614, 11.386], [10.44, 6.802, 5.859], [0.335, 9.179, 16.744], [10.389, 5.257, 6.332], [1.466, 9.994, 11.536], [3.793, 6.082, 8.468], [0.315, 9.696, 12.635], [9.524, 3.765, 10.09], [7.881, 8.967, 11.55], [3.939, 5.173, 5.356], [8.042, 10.459, 7.846], [7.034, 8.044, 7.723], [0.086, 0.824, 7.783], [4.993, 6.322, 7.425], [9.786, 8.22, 6.218], [7.77, 4.099, 6.839], [8.123, 9.043, 9.992], [9.235, 4.966, 9.058], [5.045, 0.799, 9.546], [6.305, 4.276, 6.181], [5.329, 0.082, 6.462], [9.782, 3.684, 11.697], [7.97, 1.132, 6.734], [10.423, 5.112, 7.966], [8.861, 7.718, 12.106], [3.963, 7.505, 16.109], [9.063, 0.026, 20.074], [5.748, 7.027, 23.613], [5.79, 5.45, 17.486], [6.576, 3.212, 19.161], [9.617, 1.317, 17.375], [3.268, 8.94, 18.106], [3.207, 5.082, 17.869], [8.511, 1.775, 21.851], [1.791, 8.772, 23.239], [4.377, 0.024, 22.14], [3.946, 3.687, 20.006], [9.624, 3.525, 22.14], [5.615, 1.504, 15.575], [5.789, 5.27, 21.657], [1.346, 7.256, 19.318], [9.316, 2.866, 19.876], [8.454, 8.715, 17.791], [8.19, 7.021, 23.665], [2.938, 0.023, 23.664], [3.262, 5.274, 21.852], [7.084, 2.847, 14.487], [0.497, 7.025, 23.611], [3.808, 7.028, 19.989], [5.748, 3.523, 23.615], [0.54, 8.771, 21.654], [2.938, 3.523, 23.667], [1.79, 5.273, 23.239], [8.189, 0.022, 23.663], [7.043, 8.772, 23.241], [1.374, 0.039, 19.108], [1.791, 1.771, 23.239], [4.014, 10.331, 20.087], [0.539, 5.274, 21.653], [1.083, 3.723, 18.876], [0.337, 1.874, 18.977], [8.056, 3.892, 16.746], [3.261, 1.774, 21.851], [8.513, 8.772, 21.85], [8.51, 5.274, 21.849], [8.854, 2.487, 15.745], [5.082, 3.379, 16.047], [5.925, 8.296, 18.621], [6.732, 0.161, 19.243], [8.189, 3.525, 23.667], [5.789, 1.765, 21.657], [2.329, 8.889, 19.899], [0.538, 1.764, 21.655], [4.982, 10.18, 18.416], [4.822, 1.56, 17.682], [7.041, 1.771, 23.241], [7.789, 8.841, 19.686], [1.645, 4.034, 16.767], [10.341, 5.591, 14.847], [9.006, 9.976, 16.392], [6.571, 4.743, 15.664], [4.376, 3.524, 22.143], [7.599, 1.815, 19.964], [2.938, 7.023, 23.665], [5.789, 8.771, 21.657], [7.362, 0.831, 16.189], [9.627, 0.024, 22.138], [7.041, 5.273, 23.241], [3.261, 8.773, 21.85], [0.498, 3.525, 23.609], [4.376, 7.025, 22.14], [5.749, 0.024, 23.613], [0.497, 0.023, 23.611], [5.412, 0.986, 13.549], [4.899, 3.574, 18.262], [4.261, 10.243, 16.069], [9.627, 7.024, 22.138], [6.224, 0.759, 10.783], [2.449, 4.683, 15.147], [9.689, 0.771, 14.608], [0.862, 7.005, 10.994], [3.195, 6.382, 14.131], [8.345, 5.958, 14.928], [6.766, 2.09, 12.353], [4.5, 6.919, 18.028], [9.08, 7.308, 19.924], [8.345, 10.31, 12.395], [2.27, 5.205, 19.853], [4.667, 9.884, 12.18], [6.259, 8.738, 15.399], [5.656, 5.989, 14.38], [1.067, 6.81, 14.056], [2.016, 10.409, 16.999], [8.938, 8.925, 14.573], [10.215, 7.366, 18.045], [10.486, 3.58, 15.313], [7.14, 7.457, 14.01], [0.328, 5.754, 16.798]]}, "structure_after_r2SCAN": {"cell_angstrom": [10.5, 10.5, 29.0], "elements": "O O O O Si O O Si O O O Si O O Si O O Si O O O O O O O O O O Si O Si O Si O O Si O Si O O O O Si O Si O O Si O O Si Si Si O O Si O O O O O Si Si O Si Si O Si Si Si O O O O O O O O O O O Hf Hf O Hf Hf O O O O O O O O O O O O O Hf O Hf O Hf O O O Hf O O O O Hf O O O O O Hf O Hf O Hf Hf Hf Hf Hf Hf Hf Hf O O O Hf Hf O O Hf O O O Hf O Hf O O O O Lu O Zr Zr O O Lu Lu O O O Lu O Lu O Lu O", "tags": "101111010100111100110011010010011000100010010101010101110000000101001001112111112221212111222121222222121211122211112212112111112122122222221112111111111111111111111", "positions_angstrom": [[1.338, 2.097, 9.79], [8.316, 8.392, 5.511], [5.853, 3.525, 11.383], [2.08, 0.902, 12.046], [1.943, 2.35, 11.268], [9.78, 5.222, 12.28], [6.318, 6.711, 5.333], [4.608, 3.597, 10.317], [1.421, 1.264, 5.587], [4.864, 2.431, 9.202], [6.534, 1.057, 6.012], [5.37, 5.598, 6.024], [2.585, 8.794, 11.526], [4.411, 4.983, 9.534], [9.529, 10.005, 13.485], [0.807, 3.205, 12.036], [9.181, 1.003, 5.653], [1.27, 0.757, 8.884], [1.632, 1.856, 16.931], [8.703, 2.709, 12.282], [0.269, 9.429, 5.788], [5.67, 9.144, 5.82], [6.441, 8.533, 12.034], [3.124, 7.239, 9.405], [2.613, 5.385, 7.628], [4.027, 8.599, 13.708], [7.86, 4.992, 8.189], [8.038, 2.604, 7.37], [4.633, 8.69, 15.188], [3.978, 0.631, 5.788], [2.709, 4.539, 6.244], [9.08, 6.274, 9.991], [2.478, 7.235, 10.934], [3.137, 3.019, 6.541], [5.168, 0.045, 8.085], [8.206, 8.943, 8.412], [0.953, 10.078, 9.963], [0.126, 0.5, 6.17], [1.202, 4.577, 5.651], [2.591, 0.856, 7.957], [3.306, 3.179, 11.218], [9.595, 8.329, 7.833], [6.825, 8.054, 6.094], [3.233, 6.257, 11.899], [2.78, 1.459, 6.456], [3.854, 0.149, 10.31], [8.992, 4.563, 5.849], [9.869, 6.606, 11.354], [10.44, 6.802, 5.859], [0.244, 9.056, 16.618], [10.389, 5.257, 6.332], [1.468, 9.981, 11.508], [3.793, 6.082, 8.468], [0.324, 9.625, 12.594], [9.534, 3.748, 10.062], [7.896, 8.946, 11.523], [3.939, 5.173, 5.356], [8.042, 10.459, 7.846], [7.034, 8.044, 7.723], [0.086, 0.824, 7.783], [4.993, 6.322, 7.425], [9.786, 8.22, 6.218], [7.77, 4.099, 6.839], [8.161, 9.044, 9.98], [9.235, 4.966, 9.058], [5.04, 0.838, 9.511], [6.305, 4.276, 6.181], [5.329, 0.082, 6.462], [9.81, 3.656, 11.659], [7.97, 1.132, 6.734], [10.423, 5.112, 7.966], [8.868, 7.695, 12.078], [3.908, 7.41, 15.916], [9.002, -0.121, 19.857], [5.68, 6.886, 23.382], [5.747, 5.351, 17.325], [6.519, 3.086, 18.978], [9.5, 1.212, 17.274], [3.204, 8.811, 17.893], [3.148, 4.974, 17.645], [8.442, 1.634, 21.619], [1.722, 8.631, 23.008], [4.309, -0.117, 21.909], [3.859, 3.554, 19.788], [9.556, 3.384, 21.908], [5.55, 1.424, 15.425], [5.72, 5.129, 21.426], [1.274, 7.13, 19.102], [9.282, 2.758, 19.688], [8.35, 8.557, 17.609], [8.122, 6.88, 23.434], [2.87, -0.118, 23.432], [3.193, 5.133, 21.62], [7.056, 2.766, 14.357], [0.429, 6.884, 23.38], [3.736, 6.896, 19.778], [5.68, 3.382, 23.383], [0.472, 8.63, 21.423], [2.87, 3.382, 23.436], [1.722, 5.132, 23.008], [8.121, -0.118, 23.432], [6.974, 8.631, 23.009], [1.323, -0.088, 18.912], [1.722, 1.63, 23.008], [3.946, 10.202, 19.869], [0.47, 5.133, 21.422], [1.025, 3.61, 18.666], [0.308, 1.754, 18.807], [7.996, 3.782, 16.633], [3.193, 1.634, 21.619], [8.444, 8.632, 21.619], [8.442, 5.133, 21.618], [8.801, 2.395, 15.621], [5.036, 3.304, 15.871], [5.842, 8.171, 18.436], [6.679, 0.031, 19.012], [8.121, 3.384, 23.436], [5.72, 1.624, 21.426], [2.26, 8.754, 19.686], [0.47, 1.623, 21.424], [4.919, 10.066, 18.212], [4.763, 1.461, 17.493], [6.973, 1.63, 23.01], [7.691, 8.694, 19.497], [1.574, 3.902, 16.572], [10.368, 5.499, 14.654], [8.91, 9.882, 16.295], [6.555, 4.654, 15.528], [4.307, 3.383, 21.912], [7.574, 1.684, 19.716], [2.87, 6.882, 23.433], [5.721, 8.63, 21.426], [7.287, 0.731, 16.022], [9.559, -0.117, 21.907], [6.973, 5.132, 23.01], [3.193, 8.632, 21.619], [0.43, 3.384, 23.378], [4.308, 6.884, 21.909], [5.68, -0.117, 23.382], [0.429, -0.118, 23.38], [5.392, 0.934, 13.405], [4.852, 3.466, 18.08], [4.21, 10.145, 15.888], [9.558, 6.883, 21.907], [6.249, 0.75, 10.691], [2.293, 4.599, 14.913], [9.715, 0.69, 14.55], [0.844, 7.027, 10.909], [3.176, 6.296, 14.008], [8.35, 5.858, 14.795], [6.791, 2.055, 12.271], [4.425, 6.799, 17.829], [8.992, 7.157, 19.725], [8.362, 10.306, 12.331], [2.194, 5.097, 19.638], [4.678, 9.843, 12.081], [6.229, 8.619, 15.29], [5.63, 5.899, 14.237], [1.048, 6.805, 13.924], [1.937, 10.267, 16.794], [8.874, 8.868, 14.465], [10.119, 7.215, 17.852], [10.41, 3.471, 15.166], [7.126, 7.351, 13.89], [0.297, 5.633, 16.619]]}, "run_times": ["melt and quench of 2 cells with the learned potential PET-MAD, 64 runs (165 atoms): 2,137 to 4,841 s each on 4 vCPUs (AMD EPYC, Intel Xeon).", "r²SCAN relaxation, 127 runs (165 atoms): 140 to 736 s each on 16 vCPUs (AMD EPYC, Intel Xeon).", "HSE06 single point, 4 runs (165 atoms): 404 to 910 s each on 16 vCPUs (AMD EPYC, Intel Xeon)."]}